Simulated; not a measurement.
{"formula": "C12H8Br2CoN4", "space_group": "Pnnm", "property": "magnetic ground state among collinear orders", "method": {"name": "r²SCAN+rVV10", "program": "dft", "known_error": "On insulators without a U in our tests, it told rightly whether a magnet has a net moment or is an antiferromagnet in 124 of 135, missed measured ordered moments by 0.4 μB on average, and gave an order to 9 of 22 that really have none. Its competing phases and elements may have used any of our builds. Put on one zero, their energies agreed within 0.13 meV per atom in nine of ten, but about one magnetic run in fifty ended in another state."}, "notes": ["The moments are spins alone, and a site's is that within a sphere whose radius is about 0.4 of its atom's shortest bond.", "Without a U, the gap in r²SCAN+rVV10 of a compound with moments on an open d shell can be several times too narrow."], "caution": "Some of these results are doubtful; see the notes after them.", "values": {"magnetic_order": "ferromagnetic", "kind_of_order_is_decided_in_this_method": false, "net_moment_μB_per_formula_unit": 3.0, "magnetisation_T": 0.099, "site_moments_μB": {"Co": 2.52, "Br": 0.1}, "list_of_orders": [{"order": "spins opposed in none of the Co–Co pairs at 3.70 Å, none at 7.18 Å and half at 13.90 Å", "energy_meV_per_magnetic_atom": 0.0}, {"order": "parallel spins", "energy_meV_per_magnetic_atom": 0}, {"order": "spins opposed in none of the Co–Co pairs at 3.70 Å, none at 7.18 Å and all at 13.90 Å", "energy_meV_per_magnetic_atom": 0.0}, {"order": "spins opposed in none of the Co–Co pairs at 3.70 Å, all at 7.18 Å and half at 13.90 Å", "energy_meV_per_magnetic_atom": 0.0}, {"order": "spins opposed in all of the Co–Co pairs at 3.70 Å, all at 7.18 Å and half at 13.90 Å", "energy_meV_per_magnetic_atom": 1.7}]}, "structure": {"cell": {"a": 7.183, "b": 26.596, "c": 3.701}, "sites": [["Co", "2a", 0, 0, 0], ["C", "4g", 0.0587, 0.1128, 0], ["C", "4g", 0.1478, 0.1589, 0], ["C", "4g", 0.3356, 0.0695, 0], ["C", "4g", 0.3421, 0.1592, 0], ["C", "4g", 0.4375, 0.1135, 0], ["C", "4g", 0.4445, 0.2051, 0], ["N", "4g", 0.1492, 0.0687, 0], ["N", "4g", 0.4663, 0.7587, 0], ["H", "4g", 0.0694, 0.1935, 0], ["H", "4g", 0.0916, 0.8894, 0], ["H", "4g", 0.4052, 0.0334, 0], ["H", "4g", 0.4122, 0.8882, 0], ["Br", "4g", 0.2784, 0.4665, 0]], "relaxed_in": "r²SCAN+rVV10", "starting_structure": "a measured one from the Crystallography Open Database"}, "ground_state": {"method": "r²SCAN+rVV10", "program": "dft", "energy_above_hull_meV_per_atom": 291}, "notes_on_the_results": {"notes": ["By their coarse meshes of k-points, the list's energies can be several meV off.", "The magnetic order is undecided, since the lowest states are too close to rank with confidence. One of them has opposed spins and no net moment, and the values are for another.", "This is the lowest state found from seven collinear starts. The list's distances and energies, per Co, are from rougher runs with fewer k-points, on the structure relaxed from parallel spins. With the full k-points, and relaxed only where that promised a gain, the best other state lies within 0.1 meV per Co of it. In the rougher runs, an opposed order at +1.7 meV per Co has a gap in r²SCAN+rVV10 that is 0.09 eV wider than parallel spins'. The list leaves out further states, from +1.7 up."]}}